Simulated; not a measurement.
{"material": "amorphous Zr₅₄Hf₂₇Al₁₉ oxide", "nominal_atomic_percent": {"Al": 6.54, "Hf": 9.29, "O": 65.58, "Zr": 18.59}, "how_its_cells_were_made": "The learned potential PET-MAD-S 1.6 cooled 6 melts of about 98 atoms (starting temperature 4000 to 4500 K) at 89 to 300 K/ps, with its pressure corrected to DFT's, to 45% of their starting temperature, and then to 300 K in a few ps. VASP, in r²SCAN+rVV10 without spin, then relaxed each glass's atoms and volume at 0 K. Springs kept the hot anions from pairing. So fast a quench leaves more disorder than a real glass has, and the composition may really crystallise or unmix.", "cell": "Number 1 of 6. One cell's values scatter about the glass's.", "atoms_in_the_cell": {"Al": 6, "Hf": 9, "O": 63, "Zr": 18}, "structure": {"method": "A learned potential's quench, last relaxed in r²SCAN+rVV10 by our DFT code.", "cubic_cell_side_angstrom": 10.533, "positions_angstrom": {"Al": [[7.6, 3.69, 6.22], [9.24, 6.59, 1.61], [1.18, 10.16, 1.42], [6.49, 0.88, 4.63], [2.41, 4.19, 8.12], [9.95, 4.08, 1.81]], "Hf": [[4.51, 4.59, 0.25], [10.52, 1.51, 7.29], [7.07, 4.2, 2.57], [2.69, 2.03, 5.88], [5.38, 9.96, 7.81], [1.83, 2.72, 0.11], [6.13, 1.41, 0.46], [2.06, 10.01, 8.68], [9.19, 9.02, 7.13]], "O": [[5.95, 5.45, 1.34], [7.36, 10.3, 0.79], [1.67, 5.62, 7.26], [9.69, 7.06, 10.42], [5.79, 2.72, 2.08], [3.25, 3.51, 1.41], [10.01, 8.75, 5.29], [3.6, 3.78, 6.79], [0.23, 5.6, 2.09], [2.09, 7.84, 8.53], [4.25, 1.29, 7.02], [7.39, 8.44, 3.7], [0.71, 1.74, 5.02], [8.5, 4.78, 0.96], [9.46, 2.06, 8.86], [5.45, 8.0, 0.65], [7.11, 2.51, 4.98], [7.81, 0.56, 3.55], [10.36, 10.13, 8.46], [9.15, 0.46, 6.21], [5.99, 3.46, 9.97], [9.75, 4.84, 8.49], [1.88, 9.3, 0.07], [4.55, 6.51, 6.38], [5.93, 4.42, 6.52], [3.6, 3.01, 4.33], [9.9, 7.86, 2.81], [9.0, 3.35, 3.1], [4.4, 0.71, 1.03], [10.12, 7.26, 7.52], [4.03, 6.1, 9.63], [2.17, 8.38, 4.98], [2.73, 5.94, 4.51], [7.68, 7.87, 6.34], [7.83, 7.76, 1.32], [3.83, 9.09, 6.72], [8.06, 2.13, 0.31], [5.13, 0.55, 3.63], [1.89, 1.25, 1.65], [8.22, 5.41, 6.02], [1.62, 1.36, 9.19], [4.64, 8.05, 3.55], [10.16, 0.24, 3.28], [1.62, 0.24, 6.73], [5.83, 8.02, 8.34], [7.34, 3.09, 7.87], [7.24, 5.96, 8.98], [0.05, 6.05, 4.85], [5.99, 1.03, 8.96], [1.58, 4.65, 9.67], [8.08, 6.0, 3.08], [3.96, 9.72, 9.24], [2.71, 6.96, 1.49], [10.02, 10.16, 0.85], [9.37, 3.14, 6.12], [5.82, 5.27, 3.83], [0.02, 3.02, 0.65], [6.04, 10.22, 5.86], [3.6, 3.31, 9.24], [7.93, 9.38, 8.84], [2.84, 0.5, 4.36], [1.61, 9.15, 2.8], [1.26, 3.14, 7.12]], "Zr": [[8.57, 9.59, 2.41], [3.73, 1.72, 2.59], [2.72, 7.28, 6.55], [6.14, 7.21, 2.56], [8.93, 0.4, 9.95], [10.34, 4.94, 6.5], [4.26, 9.54, 4.73], [0.48, 6.41, 9.17], [9.25, 1.79, 4.39], [3.56, 7.91, 10.44], [6.5, 6.41, 7.15], [4.29, 4.83, 5.04], [8.83, 7.13, 4.65], [8.32, 3.73, 9.56], [1.53, 7.04, 3.12], [5.25, 2.85, 7.99], [7.18, 7.75, 9.94], [0.96, 10.08, 4.61]]}}, "density": {"method": "The volume that VASP's r²SCAN+rVV10 gave after the learned potential's quench.", "known_error": "It was 4% from the measured density (root mean square) in 45 oxide glasses and dense films.", "g_per_cm3": 6.28}, "thermal_conductivity": {"method": "Calculated by the harmonic theory of Allen and Feldman, in r²SCAN+rVV10 without spin, by our plane-wave PAW DFT code. That relaxed the cell's atoms again at its volume, to 0.003 eV/Å, and found its force constants by perturbation theory, at 500 eV and Γ. They were interpolated to 4×4×4 wavevectors, with the long-ranged forces of the Born charges. A mode's diffusivity sums its couplings to the others by the heat flux, and we gave that sum's delta function a Gaussian's standard deviation of 1.2 meV, which is four spacings of the lower half of the modes. The modes have Bose–Einstein statistics, and the structure is frozen at every temperature. Anharmonicity, the long free paths of sound waves, any electrons' heat and a film's interfaces are left out.", "known_error": "It usually reads low, and it failed its check on films. For about 55 bulk oxide glasses at room temperature, it gave a median 0.8 of the measured value, and 0.65 to 1.1 for eight in ten. About a quarter of those were measured as diffusivities, which we multiplied by our own heat capacities. For 19 oxide and nitride films the median was 0.8 too, but that range was 0.5 to 1.6, and it predicted the changes between one laboratory's films no better than assuming none. In–Zn and In–Ga–Zn oxides read 0.45 to 0.75, and no oxide of Hf or Zr could be checked. Other temperatures are nearly unchecked, and the cold values can be much lower still, as Si₃N₄'s was at 100 K.", "at_300_k_w_per_m_k": 0.934, "along_x_y_and_z_at_300_k_w_per_m_k": [0.933, 0.939, 0.931], "by_temperature_w_per_m_k": {"100 K": 0.427, "150 K": 0.615, "200 K": 0.757, "250 K": 0.86, "300 K": 0.934, "400 K": 1.03, "500 K": 1.08, "600 K": 1.11}}, "dielectric_response": {"method": "Perturbation theory in r²SCAN+rVV10 by our DFT code, on a shifted 2×2×2 mesh, with the ions' part from the harmonic modes at Γ. One soft mode can dominate that part in a cell.", "known_error": "These weren't themselves checked against measurements. In 356 oxide cells both constants were a median 2% above those of a method in VASP, whose static constant erred by about 25% against measured oxides. That one was 1.6 to 1.8 times too high for five of nine films with much La or Zr, and only 0.4 to 0.6 of the four highest measured constants, those of Nb₂O₅, SrTa₂O₆, LaLuO₃ and a bismuth borate.", "electronic_dielectric_constant": 4.32, "static_dielectric_constant": 18.4, "mean_born_charges_e": {"Al": 3.0, "Hf": 4.95, "O": -2.43, "Zr": 5.02}}, "notes_on_the_results": {"remarks": ["1 of the 6 melts showed Bragg peaks at first, and ended amorphous only when cooled again, faster."]}, "run_times": ["r²SCAN+rVV10 relaxation, perturbation theory with a field and Allen–Feldman sums in our DFT code (96 atoms): 566 s on 16 vCPUs (AMD EPYC)."]}